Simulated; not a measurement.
{"formula": "Sr3MnTiO7", "space_group": "I4mm", "property": "electric field gradients and quadrupole couplings", "method": {"name": "r²SCAN+U (U = 1.7 eV on Mn and 1.4 eV on Ti)", "program": "dft", "known_error": "In our tests on 74 crystals, none a known magnet or with a U, 83 quadrupole couplings lay typically 10% from the measured ones, but small ones can be far off, and in four salts with nearly degenerate d orbitals Fe's Mössbauer splittings were mostly 1.6 to 3 times too large."}, "notes": ["The gradients are for atoms at rest. Vzz is the tensor's principal value of largest size. A coupling is the size of eQVzz/h, for the isotope's tabulated quadrupole moment Q (Stone, IAEA, INDC(NDS)-0833, 2021). A site's number counts its element's sites in the structure's order.", "The gradients are those of the magnetic state, whose order, uneven filling of the orbitals or slight distortion can give a site a gradient or an asymmetry that the structure's symmetry forbids. Where it makes a site's atoms differ, the largest is given. An NQR line leaves out the hyperfine field of that order, which would split it.", "The remaining notes are on the crystal's structure and ground state.", "In our tests on oxides, the gap in r²SCAN with a U missed measured ones by 0.5 eV on average, and was about as often too wide as too narrow.", "r²SCAN+U can choose the wrong magnetic order, or give one to a crystal that really has none."], "values": {"sites": {"Sr1": {"Vzz_1e21_V_per_m2": -3.6, "asymmetry": 0.0, "isotope": "87Sr", "quadrupole_coupling_size_MHz": 26.5, "highest_NQR_line_MHz": 4.42}, "Sr2": {"Vzz_1e21_V_per_m2": 1.35, "asymmetry": 0.0, "isotope": "87Sr", "quadrupole_coupling_size_MHz": 9.96, "highest_NQR_line_MHz": 1.66}, "Sr3": {"Vzz_1e21_V_per_m2": -2.86, "asymmetry": 0.0, "isotope": "87Sr", "quadrupole_coupling_size_MHz": 21.1, "highest_NQR_line_MHz": 3.51}, "Mn": {"Vzz_1e21_V_per_m2": -5.65, "asymmetry": 0.0, "Vzz_axis": "along c (towards a neighbouring O)", "isotope": "55Mn", "quadrupole_coupling_size_MHz": 45.1, "highest_NQR_line_MHz": 13.5}, "Ti": {"Vzz_1e21_V_per_m2": 2.51, "asymmetry": 0.0, "isotope": "49Ti", "quadrupole_coupling_size_MHz": 15.0, "highest_NQR_line_MHz": 3.21}, "O1": {"Vzz_1e21_V_per_m2": 7.24, "asymmetry": 0.0, "isotope": "17O", "quadrupole_coupling_size_MHz": 4.48, "highest_NQR_line_MHz": 1.34}, "O2": {"Vzz_1e21_V_per_m2": 7.21, "asymmetry": 0.0, "isotope": "17O", "quadrupole_coupling_size_MHz": 4.46, "highest_NQR_line_MHz": 1.34}, "O3": {"Vzz_1e21_V_per_m2": 0.55, "asymmetry": 0.0, "isotope": "17O", "quadrupole_coupling_size_MHz": 0.34, "highest_NQR_line_MHz": 0.102}, "O4": {"Vzz_1e21_V_per_m2": 12.6, "asymmetry": 0.11, "isotope": "17O", "quadrupole_coupling_size_MHz": 7.77, "highest_NQR_line_MHz": 2.33}, "O5": {"Vzz_1e21_V_per_m2": 1.44, "asymmetry": 0.1, "isotope": "17O", "quadrupole_coupling_size_MHz": 0.893, "highest_NQR_line_MHz": 0.267}}}, "structure": {"cell": {"a": 3.854, "c": 20.213}, "sites": [["Sr", "2a", 0, 0, 0], ["Sr", "2a", 0, 0, 0.1797], ["Sr", "2a", 0, 0, 0.3682], ["Mn", "2a", 0, 0, 0.5853], ["Ti", "2a", 0, 0, 0.7792], ["O", "2a", 0, 0, 0.4912], ["O", "2a", 0, 0, 0.6799], ["O", "2a", 0, 0, 0.8763], ["O", "4b", 0, 0.5, 0.0865], ["O", "4b", 0, 0.5, 0.2782]], "relaxed_in": "r²SCAN+U (U = 1.7 eV on Mn and 1.4 eV on Ti)", "starting_structure": "a calculated one, made by putting other elements into a structure from the Materials Project or the Crystallography Open Database and relaxing it with the learned potential PET-OMat"}, "ground_state": {"method": "r²SCAN+U", "program": "dft", "energy_above_hull_meV_per_atom": 11, "magnetic_order": "antiferromagnetic"}, "notes_on_the_results": {"notes": ["By Löwdin's projections, Mn's d orbitals hold 4.98 electrons, and dxy + dx²−y² − (dxz + dyz)/2 − dz² is −0.10, with z along the axis of Vzz. These counts move charge from anions to cations, so they compare only between sites with like neighbours, and to about 0.03 electron. A positive imbalance makes Vzz more positive, but uneven p orbitals, which aren't counted, often outweigh it."]}, "run_times": {"this_property": ["r²SCAN+U single point with electric field gradients (24 atoms, 128 k-points, spin-polarised): 50 s on 16 vCPUs (AMD EPYC).", "r²SCAN+U single point (24 atoms, 128 k-points, spin-polarised): 61 s on 16 vCPUs (AMD EPYC).", "Together these used 30 vCPU-minutes."]}}